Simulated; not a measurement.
{"formula": "Eu2P3O10", "space_group": "Cm", "property": "Mössbauer parameters", "of": {"nucleus": "151Eu"}, "method": {"name": "r²SCAN", "program": "dft", "known_error": "In our tests its isomer shifts missed 26 measured ones by 1.3 mm/s on average, of a range of 14."}, "notes": ["The parameters are for atoms at rest. Velocities are for the γ ray of 21.54 keV. The coupling is eQVzz, for the ground level's tabulated quadrupole moment Q of +903 mb (Stone, IAEA, INDC(NDS)-0833, 2021).", "The isomer shift is against EuF₃, from the density at the nucleus by a straight line that is fitted to the measured shifts of 26 sites. It spreads the shifts of Eu(II) about half as widely again as they are measured. For Eu(III) it has held only in oxides and a fluoride. Beside Cl and Br, r²SCAN left that ion partly divalent, and its shift 4 mm/s too low. We haven't compared this nucleus's calculated couplings with measured ones.", "Spin–orbit coupling is left out, which can move the gradients at and beside Eu. In our tests it moved some heavy elements' by next to nothing, and Bi's in Bi₂Se₃ by over half.", "The gradients are those of the magnetic state, whose order, uneven filling of the orbitals or slight distortion can give a site a gradient or an asymmetry that the structure's symmetry forbids.", "In a metal, Eu that is really trivalent or of intermediate valence can come out too nearly divalent, with a shift that is several mm/s too low.", "The remaining notes are on the crystal's structure and ground state.", "r²SCAN can make the volume of a compound of divalent Eu 5% too small. It also binds trivalent Eu too weakly, by about 0.6 eV for each Eu atom beyond its usual error, in our test against measurement.", "r²SCAN can choose the wrong magnetic order in a metal."], "caution": "The crystal's structure or ground state is in some doubt; see the notes after the results.", "structure": {"cell": {"a": 5.479, "b": 14.542, "c": 4.806, "beta": 99.01}, "sites": [["Eu", "4b", 0, 0.1459, 0], ["P", "2a", 0.4458, 0, 0.7754], ["P", "4b", 0.0754, 0.3372, 0.4768], ["O", "2a", 0.2477, 0, 0.9611], ["O", "2a", 0.7118, 0, 0.9067], ["O", "4b", 0.138, 0.2753, 0.7321], ["O", "4b", 0.3078, 0.3847, 0.4202], ["O", "4b", 0.3848, 0.0854, 0.5714], ["O", "4b", 0.4123, 0.204, 0.224]], "relaxed_in": "r²SCAN", "starting_structure": "a guess, made by putting other elements into another crystal's structure, and relaxing or resizing it with learned potentials"}, "values": {"sites": {"Eu": {"isomer_shift_mm_per_s": -6.9, "quadrupole_coupling_mm_per_s": null}}}, "ground_state": {"method": "r²SCAN", "program": "dft", "energy_above_hull_meV_per_atom": 0, "magnetic_order": "ferromagnetic", "kind_of_order_is_decided_in_this_method": false}, "notes_on_the_results": {"notes": ["At Eu the calculation gives a quadrupole coupling eQVzz of ±10.72 mm/s, from Vzz = ±8.53 and η = 0.97, with Vzz in 10²¹ V/m².", "No quadrupole coupling is given as a value, since the f shell isn't half full, and this calculation can't be relied on for which of its orbitals are filled.", "No hyperfine field is given, since in our tests at Eu and Gd its contact part was 3 to 8 times the whole measured field.", "The remaining notes are on the crystal's structure and ground state.", "Its Eu has a moment of about 6 μB, which marks it as trivalent, or nearly so. The real trivalent ion has no moment in its ground state, since its orbital moment, which is left out here, cancels its spin. r²SCAN also puts its one empty majority-spin 4f level at or just above the Fermi level, which closes any real gap or makes it far too narrow.", "The magnetic order is undecided, since the lowest states are too close to rank with confidence.", "r²SCAN puts europium's filled 4f states too high, which often closes a gap, and then makes its magnetic order unreliable. In that functional the crystal's electrons nearly fill whole bands, so the real one may well be a semiconductor."]}, "run_times": {"this_property": ["r²SCAN single point with electric field gradients, 2 runs (15 atoms, spin-polarised): 1.7 min (448 k-points) and 6.5 min (1,080 k-points) on 16 vCPUs."]}}